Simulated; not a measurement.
{"formula": "La3PdCu3", "space_group": "Imm2", "property": "orbital make-up of the electronic states", "method": {"name": "r²SCAN, with Löwdin's projections of the states", "program": "our DFT code", "known_error": "In our tests on 61 crystals, our DFT code and VASP agreed within 0.05 eV on a centre and 1 point on a share nine times in ten, but another choice of orbitals often changes a share by 10 to 60% of itself, and typically moves a centre by 0.1 eV, or by 0.3 for an early metal's d and 0.7 for a metal's p."}, "notes": ["Our DFT code projects the states on free atoms' orbitals, made orthogonal by Löwdin's method, and our own script averages over energy, so counts and shares are approximate.", "A shell's centre is the mean energy of the middle 80% of its filled states, over all its element's atoms, and its marks are the means around their 10% and 90% points. Its count includes its share of the bonds, so a formally empty shell has one too.", "Energies are from the Fermi level, and states are counted down to −12 eV, or −17 for La 5d. A shell may have gaps between its marks, so its centre is a mean and needn't be a level. Weight in a distant band can pull a mark far out, and the centre too.", "Densities of states are of both spins, and are converged to about 5%, except beside narrow peaks and in dips. Those at the Fermi level are averaged over about 0.1 eV, so beside a steep edge they take in its tail.", "The rest of the states lies in shells that aren't named, such as most elements' outer s, or in no orbital, as between the atoms. Most metals' empty p shells aren't projected on, so their neighbours' counts and shares take in part of that weight.", "The d shell of La is wide enough to take in part of the neighbours' states, so its weight in the filled states and at the Fermi level can be too high.", "The f shell of La is empty in the free atom, so its count is mixed in from other states, and its weight in the filled states and at the Fermi level depends much on the projection."], "caution": "The crystal's structure or ground state is in some doubt; see the notes after the results.", "values": {"filled_shells": {"La 5d": {"electrons_per_atom": 2.2, "centre_eV": -1.88, "lower_mark_eV": -4.3, "upper_mark_eV": -0.2}, "La 4f": {"electrons_per_atom": 0.1, "centre_eV": -1.79, "lower_mark_eV": -3.9, "upper_mark_eV": -0.1}, "Pd 4d": {"electrons_per_atom": 9.3, "centre_eV": -3.42, "lower_mark_eV": -4.4, "upper_mark_eV": -2.2}, "Cu 3d": {"electrons_per_atom": 9.7, "centre_eV": -3.11, "lower_mark_eV": -3.9, "upper_mark_eV": -2.4}}, "mean_states_per_eV_per_atom_in_ranges_from_the_fermi_level": {"−1.5 to 0 eV": 0.56, "−0.3 to 0 eV": 0.77, "0 to 0.3 eV": 0.77, "0 to 1.5 eV": 1.07}, "shares_at_the_fermi_level_percent": {"La 5d": 64, "La 4f": 6, "Cu 3d": 4, "Pd 4d": 2, "the rest": 23}}, "structure": {"cell": {"a": 3.949, "b": 4.344, "c": 19.404}, "sites": [["La", "2a", 0, 0, 0], ["La", "2a", 0, 0, 0.365], ["La", "2b", 0, 0.5, 0.1802], ["Pd", "2b", 0, 0.5, 0.6173], ["Cu", "2a", 0, 0, 0.5422], ["Cu", "2a", 0, 0, 0.8135], ["Cu", "2b", 0, 0.5, 0.7488]], "relaxed_in": "r²SCAN", "starting_structure": "a calculated one from the Alexandria database"}, "ground_state": {"method": "r²SCAN", "program": "our DFT code", "energy_above_hull_meV_per_atom": 40, "magnetic_order": "ferromagnetic", "kind_of_order_is_decided_in_this_method": false}, "notes_on_the_results": {"notes": ["Within 1.5 eV of the Fermi level the density of states, per eV and atom and averaged over about 0.1 eV, is highest (1.32) at +1.05 eV. Within 1.5 eV of the Fermi level it is lowest (0.26) at the lower end of that range.", "The remaining notes are on the crystal's structure and ground state.", "The magnetic order is undecided, since the lowest states are too close to rank with confidence. DFT often gives a metal weak moments that the real one lacks, so this one's may not be real."]}, "run_times": {"this_property": ["Our DFT code, r²SCAN single point with density of states, 2 runs (7 atoms, 17×17×17 k-mesh for the density of states, spin-polarised): 3.2 min (9×9×9 k-mesh) and 6.1 min (14×14×14 k-mesh) on 16 vCPUs (AMD EPYC)."]}}